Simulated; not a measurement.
{"material": "amorphous SiO₂/largely crystalline HfO₂ with an oxide layer of 75% Zr and 25% Ti", "family": "dipole layers between amorphous silica and largely crystalline hafnia", "design": {"dopant": "Zr", "codopant": "Ti", "share": 25}, "added_cations_1e14_per_cm2": {"Ti": 1.81, "Zr": 5.44}, "method": "Learned potentials made this structure. NEP89 quenched the two films, and PET-MAD relaxed them, and then, with every mass set to 25 u, melted the middle of the stack at 5000 K, held it at 3200 K for 4.5 ps, cooled it to 1400 K in 9 ps and then to 100 K, and relaxed it. r²SCAN at 500 eV (PAW, Γ point, dipole correction) then relaxed it for up to 12 steps, towards 0.12 eV/Å. Atoms tagged 0 stayed where the potentials put them, and those tagged 2 moved as one body. The undoped stacks' and crystalline oxides' values were calculated beforehand in the DFT code, with the same PAW files. A threshold shift is the vacuum step of a blank, which is the same stack with a layer of HfO₂, less this stack's.", "check_against_measurements": "This method missed its check: for six elements, differences between mean shifts were 0.32 V off, where 0.25 was allowed and predicting no change gives 0.44. That supports a large change's direction, and not its size. The other quantities are unchecked. Measured with Ti alone, in other stacks: about +0.25 V for 1 nm of its oxide (Maeng et al., Applied Physics Letters 96, 082905, 2010). No measured shift was compared for Zr.", "limits": "There is no silicon channel, gate metal or fixed charge, and the layer was put at the interface by hand. The potentials have no explicit long-range electrostatics. PET-MAD's energies favour large dipoles more than r²SCAN's do, so it probably exaggerates differences between layers. The slab's free faces can set its gap. The melt's height is fixed by an assumed volume for each oxide, which the added thickness mostly repeats.", "note": "This is one small glass. Its step scatters from glass to glass by 0.6 to 1.2 V, depending on the layer, so only the mean of many is a prediction. A state's shares are as the DFT code divides it among the atoms, and another division would give other shares.", "zero_of_the_shifts": "The blank only adds HfO₂ to HfO₂, which should shift nothing, yet its vacuum step lies 0.26 ± 0.05 V from that of the stack with no layer, for an unknown cause. So the zero of these shifts is unsure by about that much, and those from the blank were mostly more negative than the measured ones. This layer's mean shift is negative from the blank and positive from the stack with no layer, so the calculation doesn't show which way it moves a threshold.", "threshold_shift_of_all_cells_V": {"mean": -0.047, "standard_error": 0.061, "cells": 127, "mean_from_the_stack_with_no_layer": 0.218}, "r2SCAN": {"vacuum_step_hafnia_less_silica_eV": -1.475, "slab_gap_eV": 3.141, "highest_filled_state_shares": {"O": 0.94, "Si": 0.0, "Hf": 0.06, "Ti": 0.0, "Zr": 0.0}, "lowest_empty_state_shares": {"O": 0.19, "Si": 0.0, "Hf": 0.04, "Ti": 0.77, "Zr": 0.0}, "threshold_shift_V": -0.109, "largest_force_left_eV_per_angstrom": 0.087, "dopants": {"Ti": {"effective_coordination_number": 4.92, "oxygen_bond_angstrom": 1.906, "share_of_its_oxygens_on_Si": 0.0, "share_of_its_oxygens_on_Hf": 0.91}, "Zr": {"effective_coordination_number": 4.97, "oxygen_bond_angstrom": 2.06, "share_of_its_oxygens_on_Si": 0.4, "share_of_its_oxygens_on_Hf": 0.6}}, "Si_O_Si_bridges": 43, "oxygens_on_one_Si": 10, "O_O_bonds": 0}, "structure_from_the_learned_potentials": {"cell_angstrom": [10.5, 10.5, 29.0], "elements": "O O Si O O O O Si O O O Si O O O Si O Si Si O O O O O O O Si O Si Si O O O Si O O Si O Si O Si O O O O Si O O Si O Si O O O O Si O O Si O O Si Si O O Si Si O Si Si O O O Hf O Hf O Hf Hf Hf Hf Hf O O O O O Hf O O O O O O O Hf O Hf O Hf O Hf O O Hf O Hf O Hf O O O Hf O O O O Hf O O O O O Hf O Hf Hf O O O Hf O Hf O O O O Hf O Hf O O O O O O O Ti O Zr O Zr Zr O Zr O O O Ti Zr O O O O O O O Zr", "tags": "011101100111100111110100110110010101000001100110000011000111101100001101111222121222221211121211222122211122121111222122121211211211111122222121111111111111111111111111", "positions_angstrom": [[8.967, 6.445, 8.202], [1.826, 6.643, 17.607], [5.719, 3.536, 12.095], [5.222, 6.471, 9.88], [9.405, 0.626, 8.088], [6.613, 6.705, 12.316], [9.182, 5.091, 10.34], [9.169, 3.607, 6.333], [5.308, 5.463, 5.374], [7.194, 3.94, 11.607], [0.358, 9.935, 16.655], [7.643, 0.003, 11.81], [3.262, 9.623, 15.07], [7.286, 8.563, 7.965], [1.901, 3.538, 7.615], [0.517, 2.136, 10.789], [8.936, 10.391, 10.878], [2.007, 4.307, 9.012], [9.791, 10.375, 9.496], [2.977, 9.398, 9.766], [4.008, 9.13, 7.454], [3.555, 4.767, 9.184], [6.119, 5.39, 7.807], [0.86, 5.498, 8.875], [4.04, 0.414, 11.548], [5.962, 0.471, 14.944], [3.455, 10.267, 8.45], [9.446, 2.611, 10.678], [3.707, 9.358, 11.225], [6.698, 5.622, 6.255], [3.082, 10.198, 5.293], [0.618, 0.701, 9.999], [2.336, 0.606, 7.626], [2.26, 9.012, 13.916], [7.866, 4.524, 5.908], [0.86, 2.078, 12.357], [9.377, 0.523, 6.461], [7.292, 7.122, 5.899], [1.704, 3.716, 6.012], [3.676, 7.601, 5.159], [1.979, 0.696, 6.031], [2.802, 8.78, 12.431], [7.454, 9.138, 12.667], [3.804, 6.419, 7.339], [4.608, 0.813, 8.973], [7.133, 7.74, 13.471], [6.507, 0.403, 10.738], [8.884, 2.026, 6.009], [8.414, 7.812, 8.876], [9.402, 3.874, 7.918], [4.685, 5.792, 8.53], [0.396, 0.261, 5.884], [1.534, 3.248, 10.146], [4.601, 4.566, 12.589], [2.661, 4.949, 5.449], [9.754, 5.168, 8.823], [0.123, 4.007, 5.651], [1.442, 7.657, 14.379], [6.839, 1.623, 14.23], [5.811, 7.885, 14.423], [7.572, 7.653, 10.236], [7.172, 8.71, 6.332], [8.801, 3.929, 11.407], [5.13, 2.668, 10.854], [8.358, 9.813, 5.962], [4.127, 9.036, 5.838], [3.829, 6.07, 5.756], [2.122, 2.226, 5.455], [6.126, 7.331, 10.89], [5.083, 1.112, 10.504], [5.762, 9.239, 5.666], [9.73, 8.781, 9.102], [10.302, 4.919, 15.403], [8.845, 5.916, 16.223], [3.532, 5.858, 15.094], [3.869, 9.522, 22.306], [0.367, 5.641, 23.786], [2.116, 1.686, 23.41], [1.918, 0.718, 15.799], [7.364, 4.278, 22.316], [5.491, 5.77, 19.805], [2.117, 6.938, 23.414], [9.107, 5.688, 21.835], [7.369, 8.086, 23.841], [9.105, 0.438, 21.823], [0.367, 8.084, 23.837], [3.966, 9.777, 20.185], [0.366, 4.275, 22.312], [7.381, 9.868, 20.204], [3.652, 7.028, 19.732], [9.35, 2.345, 18.079], [5.62, 8.408, 22.026], [7.82, 2.328, 15.308], [2.116, 5.687, 21.831], [6.006, 7.559, 19.187], [0.561, 8.347, 18.249], [7.364, 2.833, 23.839], [7.366, 9.524, 22.306], [9.113, 3.162, 22.023], [9.213, 5.942, 19.741], [9.116, 8.408, 22.022], [0.366, 9.523, 22.308], [7.361, 0.391, 23.781], [0.273, 4.508, 20.161], [7.366, 8.833, 18.425], [0.333, 9.804, 19.855], [9.112, 1.687, 23.409], [5.615, 3.161, 22.025], [2.225, 0.481, 19.571], [5.618, 5.69, 21.833], [2.419, 9.253, 18.317], [5.481, 9.911, 18.078], [9.034, 1.185, 16.386], [3.777, 1.791, 19.821], [3.868, 0.388, 23.779], [2.118, 3.158, 22.02], [0.367, 2.831, 23.832], [9.016, 0.932, 19.735], [5.614, 0.438, 21.821], [3.867, 8.083, 23.837], [7.379, 5.072, 20.09], [2.117, 8.408, 22.022], [8.693, 10.257, 15.04], [5.618, 6.937, 23.419], [2.609, 2.078, 14.535], [3.983, 3.094, 18.128], [5.614, 1.684, 23.409], [4.448, 7.75, 16.97], [5.647, 2.16, 18.141], [0.358, 0.391, 23.779], [5.692, 0.903, 19.684], [0.616, 1.892, 19.739], [2.13, 5.705, 19.528], [7.721, 1.189, 12.917], [0.997, 10.048, 14.047], [7.146, 8.416, 16.527], [7.363, 5.641, 23.797], [9.115, 6.938, 23.418], [3.863, 2.83, 23.839], [3.867, 4.275, 22.313], [2.114, 0.436, 21.826], [3.81, 4.465, 20.152], [3.866, 5.64, 23.788], [4.961, 5.033, 18.044], [10.234, 7.438, 16.41], [9.459, 5.009, 17.983], [0.23, 1.948, 15.606], [4.146, 8.507, 18.717], [2.586, 1.401, 17.566], [5.462, 9.268, 15.835], [1.817, 4.555, 14.036], [3.696, 3.764, 14.254], [0.392, 3.194, 13.929], [1.918, 4.051, 18.152], [9.979, 8.879, 14.94], [8.528, 7.372, 14.296], [6.997, 5.437, 15.843], [8.495, 10.497, 17.989], [0.275, 3.359, 18.669], [1.56, 6.072, 15.606], [5.747, 2.672, 13.545], [8.945, 7.634, 18.686], [4.379, 3.7, 16.102], [7.398, 1.907, 20.127], [5.107, 8.559, 11.19], [0.584, 7.01, 19.833], [9.47, 4.088, 12.86], [5.138, 5.887, 16.261]]}, "structure_after_r2SCAN": {"cell_angstrom": [10.5, 10.5, 29.0], "elements": "O O Si O O O O Si O O O Si O O O Si O Si Si O O O O O O O Si O Si Si O O O Si O O Si O Si O Si O O O O Si O O Si O Si O O O O Si O O Si O O Si Si O O Si Si O Si Si O O O Hf O Hf O Hf Hf Hf Hf Hf O O O O O Hf O O O O O O O Hf O Hf O Hf O Hf O O Hf O Hf O Hf O O O Hf O O O O Hf O O O O O Hf O Hf Hf O O O Hf O Hf O O O O Hf O Hf O O O O O O O Ti O Zr O Zr Zr O Zr O O O Ti Zr O O O O O O O Zr", "tags": "011101100111100111110100110110010101000001100110000011000111101100001101111222121222221211121211222122211122121111222122121211211211111122222121111111111111111111111111", "positions_angstrom": [[8.967, 6.445, 8.202], [1.881, 6.921, 17.509], [5.701, 3.643, 11.975], [5.228, 6.492, 9.869], [9.405, 0.626, 8.088], [6.616, 6.78, 12.327], [9.211, 5.117, 10.339], [9.169, 3.607, 6.333], [5.308, 5.463, 5.374], [7.192, 4.002, 11.519], [0.405, 10.119, 16.556], [7.632, 0.087, 11.785], [3.273, 9.833, 15.001], [7.286, 8.563, 7.965], [1.901, 3.538, 7.615], [0.513, 2.154, 10.77], [8.935, 10.404, 10.881], [2.008, 4.317, 9.004], [9.789, 10.381, 9.496], [2.97, 9.426, 9.772], [4.008, 9.13, 7.454], [3.555, 4.776, 9.186], [6.119, 5.39, 7.807], [0.86, 5.498, 8.875], [4.081, 0.462, 11.54], [5.931, 0.63, 14.829], [3.455, 10.267, 8.45], [9.441, 2.628, 10.659], [3.732, 9.41, 11.209], [6.698, 5.622, 6.255], [3.082, 10.198, 5.293], [0.614, 0.708, 10.004], [2.336, 0.606, 7.626], [2.27, 9.185, 13.873], [7.866, 4.524, 5.908], [0.873, 2.141, 12.333], [9.377, 0.523, 6.461], [7.292, 7.122, 5.899], [1.704, 3.716, 6.012], [3.676, 7.601, 5.159], [1.979, 0.696, 6.031], [2.83, 8.848, 12.418], [7.385, 9.256, 12.678], [3.804, 6.419, 7.339], [4.608, 0.813, 8.973], [7.129, 7.839, 13.458], [6.528, 0.469, 10.677], [8.884, 2.026, 6.009], [8.414, 7.812, 8.876], [9.402, 3.874, 7.918], [4.685, 5.792, 8.53], [0.396, 0.261, 5.884], [1.538, 3.254, 10.13], [4.602, 4.717, 12.415], [2.661, 4.949, 5.449], [9.754, 5.168, 8.823], [0.123, 4.007, 5.651], [1.446, 7.858, 14.378], [6.796, 1.789, 14.127], [5.819, 7.937, 14.444], [7.579, 7.662, 10.239], [7.172, 8.71, 6.332], [8.801, 3.951, 11.379], [5.119, 2.727, 10.772], [8.358, 9.813, 5.962], [4.127, 9.036, 5.838], [3.829, 6.07, 5.756], [2.122, 2.226, 5.455], [6.125, 7.359, 10.88], [5.097, 1.161, 10.474], [5.762, 9.239, 5.666], [9.724, 8.786, 9.108], [10.385, 5.053, 15.338], [8.895, 6.075, 16.063], [3.55, 6.082, 14.968], [3.922, 9.854, 22.181], [0.42, 5.973, 23.661], [2.169, 2.018, 23.284], [1.937, 0.931, 15.701], [7.417, 4.61, 22.191], [5.55, 6.052, 19.674], [2.17, 7.27, 23.289], [9.16, 6.02, 21.709], [7.422, 8.418, 23.716], [9.158, 0.769, 21.698], [0.42, 8.416, 23.712], [4.03, 10.087, 20.059], [0.419, 4.607, 22.186], [7.415, 10.181, 20.08], [3.706, 7.304, 19.635], [9.423, 2.613, 17.928], [5.672, 8.74, 21.9], [7.749, 2.514, 15.212], [2.168, 6.019, 21.706], [6.054, 7.851, 19.105], [0.604, 8.608, 18.147], [7.417, 3.165, 23.713], [7.419, 9.856, 22.181], [9.166, 3.494, 21.897], [9.265, 6.226, 19.625], [9.169, 8.74, 21.897], [0.418, 9.855, 22.182], [7.414, 0.723, 23.655], [0.333, 4.799, 20.032], [7.416, 9.102, 18.33], [0.384, 10.114, 19.738], [9.165, 2.019, 23.283], [5.668, 3.493, 21.9], [2.274, 0.776, 19.447], [5.671, 6.022, 21.707], [2.465, 9.526, 18.227], [5.518, 10.16, 17.933], [9.012, 1.433, 16.267], [3.828, 2.096, 19.676], [3.921, 0.72, 23.654], [2.171, 3.49, 21.894], [0.42, 3.163, 23.706], [9.06, 1.235, 19.608], [5.667, 0.77, 21.696], [3.92, 8.414, 23.711], [7.432, 5.36, 19.987], [2.17, 8.74, 21.897], [8.721, 10.459, 14.963], [5.671, 7.269, 23.294], [2.595, 2.344, 14.476], [4.051, 3.374, 17.985], [5.667, 2.016, 23.284], [4.478, 7.965, 16.896], [5.686, 2.401, 17.971], [0.411, 0.722, 23.654], [5.733, 1.181, 19.542], [0.668, 2.198, 19.631], [2.179, 5.987, 19.414], [7.686, 1.32, 12.839], [1.014, 10.23, 13.951], [7.205, 8.654, 16.439], [7.416, 5.973, 23.671], [9.168, 7.27, 23.293], [3.916, 3.162, 23.713], [3.92, 4.606, 22.188], [2.166, 0.767, 21.701], [3.862, 4.764, 20.022], [3.919, 5.972, 23.663], [5.065, 5.29, 17.912], [10.215, 7.619, 16.348], [9.475, 5.282, 17.878], [0.228, 2.107, 15.478], [4.181, 8.766, 18.618], [2.587, 1.662, 17.453], [5.489, 9.45, 15.772], [1.839, 4.8, 13.865], [3.702, 4.017, 14.114], [0.472, 3.359, 13.844], [1.962, 4.337, 18.0], [9.995, 9.078, 14.88], [8.555, 7.512, 14.24], [7.04, 5.608, 15.715], [8.523, 10.776, 17.876], [0.33, 3.634, 18.538], [1.607, 6.248, 15.546], [5.701, 2.822, 13.44], [9.006, 7.957, 18.661], [4.408, 3.963, 15.97], [7.442, 2.207, 19.965], [5.124, 8.606, 11.156], [0.65, 7.291, 19.735], [9.452, 4.14, 12.832], [5.196, 6.119, 16.105]]}, "run_times": ["melt and quench of 2 cells with the learned potential PET-MAD, 64 runs (168 atoms): 2,771 to 4,837 s each on 4 vCPUs (AMD EPYC, Intel Xeon).", "r²SCAN relaxation, 128 runs (168 atoms): 106 to 725 s each on 16 vCPUs (AMD EPYC, Intel Xeon).", "HSE06 single point, 4 runs (168 atoms): 511 to 561 s each on 16 vCPUs (AMD EPYC)."]}